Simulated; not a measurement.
{"formula": "Ti2PdPt", "space_group": "Cmmm", "property": "orbital make-up of the electronic states", "method": {"name": "r²SCAN, with Löwdin's projections of the states", "program": "our DFT code", "known_error": "In our tests on 61 crystals, our DFT code and VASP agreed within 0.05 eV on a centre and 1 point on a share nine times in ten, but another choice of orbitals often changes a share by 10 to 60% of itself, and typically moves a centre by 0.1 eV, or by 0.3 for an early metal's d and 0.7 for a metal's p."}, "notes": ["Our DFT code projects the states on free atoms' orbitals, made orthogonal by Löwdin's method, and our own script averages over energy, so counts and shares are approximate.", "A shell's centre is the mean energy of the middle 80% of its filled states, over all its element's atoms, and its marks are the means around their 10% and 90% points. Its count includes its share of the bonds, so a formally empty shell has one too.", "Energies are from the Fermi level, and states are counted down to −12 eV, or −17 for Ti 3d. A shell may have gaps between its marks, so its centre is a mean and needn't be a level. Weight in a distant band can pull a mark far out, and the centre too.", "Densities of states are of both spins, and are converged to about 5%, except beside narrow peaks and in dips. Those at the Fermi level are averaged over about 0.1 eV, so beside a steep edge they take in its tail.", "The rest of the states lies in shells that aren't named, such as most elements' outer s, or in no orbital, as between the atoms. Most metals' empty p shells aren't projected on, so their neighbours' counts and shares take in part of that weight.", "These states are calculated without spin–orbit coupling, which would split Pt 5d.", "The remaining notes are on the crystal's structure and ground state.", "r²SCAN can give a metal moments that are too large, or that the real one lacks, and can choose the wrong order."], "values": {"filled_shells": {"Ti 3d": {"electrons_per_atom": 2.8, "centre_eV": -2.01, "lower_mark_eV": -5.1, "upper_mark_eV": -0.3}, "Pd 4d": {"electrons_per_atom": 9.2, "centre_eV": -3.88, "lower_mark_eV": -5.3, "upper_mark_eV": -2.3}, "Pt 5d": {"electrons_per_atom": 8.9, "centre_eV": -4.19, "lower_mark_eV": -5.6, "upper_mark_eV": -2.4}}, "states_at_the_fermi_level_per_eV_per_atom": 0.7, "mean_states_per_eV_per_atom_in_ranges_from_the_fermi_level": {"−1.5 to 0 eV": 0.77, "−0.3 to 0 eV": 0.69, "0 to 0.3 eV": 0.77, "0 to 1.5 eV": 1.05}, "shares_at_the_fermi_level_percent": {"Ti 3d": 72, "Pd 4d": 9, "Pt 5d": 8, "the rest": 11}, "states_at_the_fermi_level_per_eV_per_atom_of_its_element": {"Ti 3d": 1.01, "Pd 4d": 0.24, "Pt 5d": 0.23}}, "structure": {"cell": {"a": 5.658, "b": 7.695, "c": 2.829}, "sites": [["Ti", "4e", 0.25, 0.25, 0], ["Pd", "2c", 0.5, 0, 0.5], ["Pt", "2d", 0, 0, 0.5]], "relaxed_in": "r²SCAN", "starting_structure": "a calculated one from the Alexandria database"}, "ground_state": {"method": "r²SCAN", "program": "our DFT code", "energy_above_hull_meV_per_atom": 24, "magnetic_order": "antiferromagnetic"}, "notes_on_the_results": {"notes": ["Within 1.5 eV of the Fermi level the density of states, per eV and atom and averaged over about 0.1 eV, is highest (1.50) at +1.10 eV. Within 1.5 eV of the Fermi level it is lowest (0.57) at the lower end of that range."]}, "run_times": {"this_property": ["Our DFT code, r²SCAN single point with density of states (8 atoms, 455 k-points, 2,484-point k-mesh for the density of states, spin-polarised): 35 s on 16 vCPUs (AMD EPYC)."]}}